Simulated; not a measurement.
{"material": "amorphous Al₂Si₂O₇ on Ge", "family": "amorphous insulators on silicon, germanium and other cubic channels", "design": {"channel": "Ge", "host": "Al", "guest": "Si", "share": 0.5, "nitrogen": 0}, "what": "one periodic stack of amorphous Al₂Si₂O₇ and Ge(001), with two interfaces", "formula": "Al26Ge88O107Si26", "method": "A stack is periodic, with two abrupt interfaces on Ge(001), and has no native oxide, interlayer, hydrogen or fixed charge. The insulator has just enough extra anions to take the electrons of the faces' cut bonds. The insulator was melted and quenched between the faces by the learned potential PET-MAD, with every mass set to 25 u, under restraints that keep the channel whole, its back bonds free of anions, the anions apart and the film unpolarised. Then r²SCAN relaxed it for up to about eight steps at one k-point, with the channel's inner planes held, and lined up the two sides by the potentials at their atoms. The insulator's edges are medians over 6 cells of the glass alone, which PET-MAD quenched and r²SCAN relaxed. They are from PBE0 with 1/ε∞ of exact exchange, in one snapshot of PET-MAD's zero-point and 300 K vibrations. The channel's edges are HSE06's at r²SCAN's lattice, with the valence edge raised as spin–orbit coupling raises r²SCAN's. The code is our DFT code, but for the channel's lattice and spin–orbit shift and the glass's ε∞, which are VASP's.", "check_against_measurements": {"summary": "This method failed its check, against internal photoemission from one group on 12 channels and photoemission from seven groups on silicon. Between channels, a change in the insulator's conduction edge over the channel's valence edge was 0.68 eV off (root mean square), where 0.5 was allowed and predicting no change gives 0.70. A change of insulator was 0.69 eV off for electrons, against 0.64, and 0.87 for holes, against 0.92. Without silica, both were about twice as far off as predicting no change. Against internal photoemission, the conduction edges of insulators other than silica lay 0.5 eV too low on silicon, on average, and 0.5 eV too high on germanium. Barriers for holes were 0.7 eV too high on average, and Al₂O₃'s and HfO₂'s on silicon 0.9 to 2.3 eV too high. Nine of the alloy channels weren't compared, SiGe among them. The channel's gap, which the barrier for electrons subtracts, is unchecked, as are the density, the permittivity and the bonds.", "properties": {}}, "caveats": ["The potential feels no long-range field, and it sets where the ions near the interface end up, and so the interface's dipole. Melting eight pairs again in r²SCAN moved their mean barriers by up to 0.7 eV, and the standard errors leave that out.", "A stack has a gap if r²SCAN gives it over 0.3 eV at its one k-point. The others are averaged in, and the mean is unsound if they are the majority.", "By our own rule, a cell is partly crystallised if its cations' strongest Bragg peak is over half a perfect crystal's. Glassy ones have 0.15 to 0.4 of it, and some lie between.", "The hybrid's gaps of these glasses can miss those of real films by about 2 eV either way. Silica's is 9.9 eV against a measured 8.9 (Afanas'ev and Stesmans, 2000)."], "against_photoemission": "This very pair wasn't compared. In the check's Al₂O₃ on Ge, the insulator's conduction edge over the channel's valence edge is 0.58 eV above one group's measured value, and the barrier for holes is 0.48 eV above what follows from that group's gap of the insulator. This design may miss by another amount.", "this_stack": {"electron_barrier_ev": 4.97, "hole_barrier_ev": 2.967, "r2scan_gap_at_one_k_point_ev": 0.11}, "mean_of_all_stacks": {"electron_barrier_ev": 4.314, "hole_barrier_ev": 3.623, "percent_with_a_gap": 60.0}, "partly_crystallised": false, "strongest_bragg_peak_of_the_cations": 0.15, "mean_atom_of_the_channel_faces": {"bonds_to_insulator_anions": 1.875, "bonds_to_insulator_cations": 0.0, "bonds_along_the_face": 0.125, "share_with_under_four_bonds": 0.0}, "largest_force_left_ev_angstrom": 0.041, "quench_ps": 13.8, "structure_from_learned_potential": {"lattice_angstrom": [[11.361, 0.0, 0.0], [0.0, 11.361, 0.0], [0.0, 0.0, 34.391]], "sites_fractional": [["Ge", 0.066, 0.0457, 0.4164], ["Ge", 0.2449, 0.2786, 0.4174], ["Ge", 0.0245, 0.5254, 0.4044], ["Ge", 0.2271, 0.7487, 0.4131], ["Ge", 0.5523, 0.0363, 0.4136], ["Ge", 0.718, 0.1907, 0.4135], ["Ge", 0.5153, 0.5396, 0.4134], ["Ge", 0.7309, 0.7411, 0.4075], ["Ge", 0.1344, 0.3826, 0.3671], ["Ge", 0.3818, 0.1363, 0.3799], ["Ge", 0.1281, 0.8878, 0.3701], ["Ge", 0.377, 0.6444, 0.3712], ["Ge", 0.6278, 0.373, 0.379], ["Ge", 0.8853, 0.1193, 0.3748], ["Ge", 0.625, 0.8841, 0.3683], ["Ge", 0.8743, 0.6321, 0.3687], ["Ge", 0.0019, 0.2513, 0.3313], ["Ge", 0.2619, 0.0103, 0.3323], ["Ge", 0.0018, 0.7573, 0.3298], ["Ge", 0.2598, 0.5104, 0.3296], ["Ge", 0.5012, 0.2552, 0.3336], ["Ge", 0.7592, 0.0022, 0.33], ["Ge", 0.503, 0.7576, 0.3289], ["Ge", 0.7498, 0.4961, 0.3322], ["Ge", 0.125, 0.125, 0.2891], ["Ge", 0.375, 0.375, 0.2891], ["Ge", 0.125, 0.625, 0.2891], ["Ge", 0.375, 0.875, 0.2891], ["Ge", 0.625, 0.125, 0.2891], ["Ge", 0.875, 0.375, 0.2891], ["Ge", 0.625, 0.625, 0.2891], ["Ge", 0.875, 0.875, 0.2891], ["Ge", 0.0, 0.0, 0.2478], ["Ge", 0.25, 0.25, 0.2478], ["Ge", 0.0, 0.5, 0.2478], ["Ge", 0.25, 0.75, 0.2478], ["Ge", 0.5, 0.0, 0.2478], ["Ge", 0.75, 0.25, 0.2478], ["Ge", 0.5, 0.5, 0.2478], ["Ge", 0.75, 0.75, 0.2478], ["Ge", 0.125, 0.375, 0.2065], ["Ge", 0.375, 0.125, 0.2065], ["Ge", 0.125, 0.875, 0.2065], ["Ge", 0.375, 0.625, 0.2065], ["Ge", 0.625, 0.375, 0.2065], ["Ge", 0.875, 0.125, 0.2065], ["Ge", 0.625, 0.875, 0.2065], ["Ge", 0.875, 0.625, 0.2065], ["Ge", 0.0, 0.25, 0.1652], ["Ge", 0.25, 0.0, 0.1652], ["Ge", 0.0, 0.75, 0.1652], ["Ge", 0.25, 0.5, 0.1652], ["Ge", 0.5, 0.25, 0.1652], ["Ge", 0.75, 0.0, 0.1652], ["Ge", 0.5, 0.75, 0.1652], ["Ge", 0.75, 0.5, 0.1652], ["Ge", 0.125, 0.125, 0.1239], ["Ge", 0.375, 0.375, 0.1239], ["Ge", 0.125, 0.625, 0.1239], ["Ge", 0.375, 0.875, 0.1239], ["Ge", 0.625, 0.125, 0.1239], ["Ge", 0.875, 0.375, 0.1239], ["Ge", 0.625, 0.625, 0.1239], ["Ge", 0.875, 0.875, 0.1239], ["Ge", 0.997, 0.0016, 0.0799], ["Ge", 0.2524, 0.2448, 0.0826], ["Ge", 0.0057, 0.4948, 0.0818], ["Ge", 0.2422, 0.7576, 0.0844], ["Ge", 0.5058, 0.9951, 0.0843], ["Ge", 0.7417, 0.2566, 0.0837], ["Ge", 0.5058, 0.4955, 0.0815], ["Ge", 0.7579, 0.7435, 0.0805], ["Ge", 0.1288, 0.364, 0.0411], ["Ge", 0.3789, 0.116, 0.0441], ["Ge", 0.127, 0.8766, 0.0375], ["Ge", 0.3713, 0.6281, 0.05], ["Ge", 0.6263, 0.3689, 0.0354], ["Ge", 0.8641, 0.136, 0.0436], ["Ge", 0.6261, 0.8693, 0.0431], ["Ge", 0.8906, 0.6201, 0.0374], ["Ge", 0.9923, 0.2468, 0.9999], ["Ge", 0.2888, 0.9699, 0.0011], ["Ge", 0.0482, 0.7173, 0.9952], ["Ge", 0.2547, 0.5072, 0.0087], ["Ge", 0.4979, 0.2229, 0.9958], ["Ge", 0.7239, 0.0211, 0.0059], ["Ge", 0.4806, 0.7542, 0.0078], ["Ge", 0.7941, 0.463, 0.9986], ["O", 0.1083, 0.1954, 0.4191], ["O", 0.7244, 0.1289, 0.7817], ["O", 0.398, 0.3232, 0.7096], ["O", 0.054, 0.731, 0.8739], ["O", 0.1153, 0.6354, 0.783], ["Al", 0.4541, 0.4245, 0.6618], ["O", 0.4081, 0.5207, 0.5255], ["O", 0.8188, 0.3671, 0.8988], ["O", 0.1519, 0.0017, 0.4559], ["O", 0.5143, 0.5319, 0.6902], ["O", 0.8952, 0.9521, 0.4967], ["O", 0.7819, 0.1807, 0.4597], ["Si", 0.1276, 0.8823, 0.7034], ["Si", 0.0153, 0.283, 0.7189], ["O", 0.9126, 0.3705, 0.9738], ["O", 0.9981, 0.7075, 0.4764], ["Al", 0.2628, 0.4184, 0.7148], ["O", 0.5411, 0.6544, 0.9744], ["O", 0.1341, 0.9113, 0.5225], ["O", 0.806, 0.0882, 0.7137], ["O", 0.4442, 0.5402, 0.459], ["O", 0.8908, 0.9843, 0.6518], ["Si", 0.6115, 0.6333, 0.6838], ["O", 0.4012, 0.2384, 0.9501], ["Si", 0.1972, 0.442, 0.6241], ["O", 0.501, 0.4541, 0.9072], ["O", 0.1242, 0.3562, 0.7045], ["O", 0.1354, 0.9024, 0.8198], ["O", 0.7508, 0.1497, 0.539], ["Si", 0.8253, 0.4372, 0.6002], ["O", 0.5927, 0.0948, 0.9811], ["O", 0.6452, 0.9386, 0.9213], ["O", 0.5609, 0.9805, 0.4592], ["O", 0.4828, 0.4331, 0.6079], ["O", 0.583, 0.9831, 0.5369], ["Al", 0.4986, 0.9094, 0.5014], ["Al", 0.3962, 0.5279, 0.5768], ["O", 0.2397, 0.1624, 0.8938], ["O", 0.7327, 0.527, 0.9575], ["O", 0.2078, 0.5169, 0.8388], ["O", 0.6473, 0.4979, 0.8458], ["O", 0.0173, 0.971, 0.7112], ["Si", 0.6416, 0.0757, 0.5647], ["Al", 0.383, 0.3953, 0.931], ["Si", 0.6436, 0.4853, 0.7978], ["O", 0.6403, 0.2152, 0.9187], ["O", 0.2409, 0.6425, 0.9054], ["Al", 0.2962, 0.6241, 0.8582], ["Al", 0.0752, 0.0154, 0.8429], ["O", 0.3512, 0.9583, 0.4986], ["O", 0.3206, 0.6984, 0.6525], ["O", 0.7231, 0.2125, 0.8501], ["O", 0.9789, 0.193, 0.6801], ["O", 0.5585, 0.1748, 0.5826], ["O", 0.9497, 0.9551, 0.5777], ["O", 0.0559, 0.9932, 0.8947], ["O", 0.5442, 0.2902, 0.6584], ["O", 0.245, 0.7892, 0.4614], ["O", 0.7161, 0.35, 0.5997], ["Al", 0.3845, 0.9554, 0.6737], ["Si", 0.3341, 0.1203, 0.9262], ["O", 0.2596, 0.0461, 0.958], ["O", 0.4267, 0.6748, 0.5869], ["Al", 0.585, 0.0754, 0.9251], ["O", 0.9519, 0.5808, 0.7254], ["Si", 0.48, 0.2132, 0.6941], ["O", 0.0516, 0.7544, 0.9437], ["O", 0.0519, 0.2845, 0.9048], ["O", 0.7672, 0.5289, 0.7793], ["Si", 0.1626, 0.4985, 0.7954], ["Al", 0.0077, 0.987, 0.5327], ["O", 0.0245, 0.531, 0.9173], ["Si", 0.6857, 0.0813, 0.7396], ["O", 0.3848, 0.8566, 0.9846], ["O", 0.8065, 0.7374, 0.5267], ["O", 0.2567, 0.4484, 0.7655], ["O", 0.6231, 0.7258, 0.7195], ["O", 0.448, 0.8813, 0.7126], ["O", 0.9069, 0.1616, 0.6062], ["O", 0.2975, 0.4374, 0.6596], ["O", 0.896, 0.371, 0.7221], ["O", 0.1532, 0.289, 0.835], ["O", 0.3573, 0.4484, 0.9774], ["O", 0.9144, 0.5343, 0.5178], ["Si", 0.1003, 0.6465, 0.9087], ["O", 0.5122, 0.7587, 0.4995], ["Si", 0.4383, 0.7462, 0.6271], ["Al", 0.5736, 0.3051, 0.6075], ["Al", 0.8941, 0.4514, 0.7695], ["O", 0.3088, 0.7211, 0.8159], ["O", 0.2583, 0.4671, 0.5837], ["Al", 0.0838, 0.6567, 0.7322], ["O", 0.0385, 0.1443, 0.9665], ["O", 0.159, 0.5392, 0.4962], ["O", 0.0346, 0.2078, 0.7571], ["O", 0.12, 0.3248, 0.6243], ["O", 0.2644, 0.3841, 0.9006], ["Al", 0.8672, 0.5022, 0.6903], ["Si", 0.5553, 0.8381, 0.7386], ["O", 0.6504, 0.946, 0.7421], ["O", 0.797, 0.819, 0.4436], ["O", 0.5298, 0.5568, 0.784], ["O", 0.5852, 0.1683, 0.7227], ["Si", 0.1809, 0.2909, 0.88], ["O", 0.6658, 0.555, 0.518], ["Si", 0.7643, 0.8812, 0.9355], ["O", 0.6364, 0.6303, 0.4269], ["O", 0.9648, 0.1428, 0.5238], ["Al", 0.0205, 0.2599, 0.8058], ["O", 0.4537, 0.6206, 0.8553], ["O", 0.9923, 0.1327, 0.834], ["Si", 0.7604, 0.2381, 0.8944], ["O", 0.7388, 0.5702, 0.6775], ["O", 0.7417, 0.7576, 0.9594], ["Si", 0.8649, 0.0186, 0.6076], ["O", 0.9258, 0.3582, 0.5769], ["O", 0.5643, 0.7071, 0.6462], ["Si", 0.9222, 0.0557, 0.6907], ["Al", 0.0012, 0.1311, 0.9162], ["Al", 0.9781, 0.2852, 0.6312], ["O", 0.0358, 0.4295, 0.7912], ["O", 0.5131, 0.8036, 0.782], ["Si", 0.6597, 0.6468, 0.948], ["Al", 0.0028, 0.8478, 0.9017], ["Al", 0.3032, 0.4868, 0.4869], ["O", 0.1415, 0.8099, 0.745], ["O", 0.8024, 0.5635, 0.5816], ["Al", 0.8753, 0.7972, 0.4866], ["O", 0.6296, 0.6466, 0.9029], ["O", 0.1533, 0.6122, 0.4124], ["O", 0.4242, 0.8861, 0.6299], ["O", 0.1533, 0.6053, 0.9863], ["O", 0.855, 0.8591, 0.9017], ["Si", 0.1958, 0.652, 0.6655], ["O", 0.413, 0.1051, 0.676], ["O", 0.6379, 0.3425, 0.7909], ["Al", 0.9503, 0.3998, 0.9198], ["O", 0.287, 0.3538, 0.4588], ["O", 0.1253, 0.5642, 0.6367], ["O", 0.9818, 0.4826, 0.4504], ["Al", 0.8817, 0.2225, 0.5588], ["O", 0.2052, 0.5864, 0.7082], ["Al", 0.5271, 0.6103, 0.503], ["Si", 0.2246, 0.9136, 0.4865], ["Al", 0.8312, 0.0946, 0.4971], ["O", 0.2322, 0.9468, 0.6836], ["Si", 0.0209, 0.5699, 0.4876], ["Si", 0.7367, 0.2495, 0.8055], ["Si", 0.7928, 0.5992, 0.5346], ["Al", 0.4601, 0.6795, 0.8032], ["O", 0.8647, 0.3141, 0.7997], ["O", 0.8929, 0.4216, 0.6441], ["O", 0.7266, 0.0148, 0.598], ["O", 0.8525, 0.1409, 0.9108], ["O", 0.4431, 0.0537, 0.9088], ["O", 0.8204, 0.9635, 0.9709], ["Al", 0.179, 0.7797, 0.7952], ["O", 0.097, 0.7556, 0.6792], ["Si", 0.5592, 0.5468, 0.878]]}, "structure_after_r2scan": {"lattice_angstrom": [[11.361, 0.0, 0.0], [0.0, 11.361, 0.0], [0.0, 0.0, 34.391]], "sites_fractional": [["Ge", 0.068, 0.0375, 0.4189], ["Ge", 0.2395, 0.2747, 0.4173], ["Ge", 0.0198, 0.5225, 0.4055], ["Ge", 0.2258, 0.7435, 0.4147], ["Ge", 0.5457, 0.0298, 0.4128], ["Ge", 0.7126, 0.1818, 0.4145], ["Ge", 0.5119, 0.5359, 0.4147], ["Ge", 0.7269, 0.7406, 0.4083], ["Ge", 0.1301, 0.3818, 0.367], ["Ge", 0.3787, 0.1348, 0.3793], ["Ge", 0.1286, 0.8827, 0.3702], ["Ge", 0.3751, 0.6405, 0.3714], ["Ge", 0.6267, 0.3695, 0.3793], ["Ge", 0.8821, 0.1207, 0.374], ["Ge", 0.6243, 0.8828, 0.3673], ["Ge", 0.8709, 0.6304, 0.3696], ["Ge", 0.0008, 0.2498, 0.3311], ["Ge", 0.259, 0.0098, 0.3327], ["Ge", 0.9998, 0.7541, 0.3304], ["Ge", 0.2571, 0.5085, 0.3297], ["Ge", 0.5004, 0.2532, 0.3334], ["Ge", 0.7588, 0.0018, 0.3296], ["Ge", 0.5012, 0.7549, 0.3293], ["Ge", 0.7472, 0.495, 0.3326], ["Ge", 0.125, 0.125, 0.2891], ["Ge", 0.375, 0.375, 0.2891], ["Ge", 0.125, 0.625, 0.2891], ["Ge", 0.375, 0.875, 0.2891], ["Ge", 0.625, 0.125, 0.2891], ["Ge", 0.875, 0.375, 0.2891], ["Ge", 0.625, 0.625, 0.2891], ["Ge", 0.875, 0.875, 0.2891], ["Ge", 0.0, 0.0, 0.2478], ["Ge", 0.25, 0.25, 0.2478], ["Ge", 0.0, 0.5, 0.2478], ["Ge", 0.25, 0.75, 0.2478], ["Ge", 0.5, 0.0, 0.2478], ["Ge", 0.75, 0.25, 0.2478], ["Ge", 0.5, 0.5, 0.2478], ["Ge", 0.75, 0.75, 0.2478], ["Ge", 0.125, 0.375, 0.2065], ["Ge", 0.375, 0.125, 0.2065], ["Ge", 0.125, 0.875, 0.2065], ["Ge", 0.375, 0.625, 0.2065], ["Ge", 0.625, 0.375, 0.2065], ["Ge", 0.875, 0.125, 0.2065], ["Ge", 0.625, 0.875, 0.2065], ["Ge", 0.875, 0.625, 0.2065], ["Ge", 0.0, 0.25, 0.1652], ["Ge", 0.25, 0.0, 0.1652], ["Ge", 0.0, 0.75, 0.1652], ["Ge", 0.25, 0.5, 0.1652], ["Ge", 0.5, 0.25, 0.1652], ["Ge", 0.75, 0.0, 0.1652], ["Ge", 0.5, 0.75, 0.1652], ["Ge", 0.75, 0.5, 0.1652], ["Ge", 0.125, 0.125, 0.1239], ["Ge", 0.375, 0.375, 0.1239], ["Ge", 0.125, 0.625, 0.1239], ["Ge", 0.375, 0.875, 0.1239], ["Ge", 0.625, 0.125, 0.1239], ["Ge", 0.875, 0.375, 0.1239], ["Ge", 0.625, 0.625, 0.1239], ["Ge", 0.875, 0.875, 0.1239], ["Ge", 0.995, 0.0024, 0.0803], ["Ge", 0.2478, 0.2477, 0.0825], ["Ge", 0.0039, 0.4942, 0.0813], ["Ge", 0.2419, 0.7571, 0.0849], ["Ge", 0.5048, 0.9958, 0.0845], ["Ge", 0.7419, 0.2556, 0.083], ["Ge", 0.5043, 0.4965, 0.0818], ["Ge", 0.7555, 0.7445, 0.0808], ["Ge", 0.1207, 0.3603, 0.0386], ["Ge", 0.374, 0.1158, 0.0452], ["Ge", 0.1227, 0.8754, 0.0384], ["Ge", 0.3674, 0.6263, 0.0497], ["Ge", 0.6213, 0.368, 0.0345], ["Ge", 0.862, 0.1336, 0.0419], ["Ge", 0.6211, 0.867, 0.0425], ["Ge", 0.8844, 0.6188, 0.0373], ["Ge", 0.9821, 0.2432, 0.9952], ["Ge", 0.2832, 0.9699, 0.0029], ["Ge", 0.0403, 0.7179, 0.9967], ["Ge", 0.246, 0.5078, 0.009], ["Ge", 0.4912, 0.2191, 0.9967], ["Ge", 0.7173, 0.0198, 0.0054], ["Ge", 0.473, 0.7546, 0.0072], ["Ge", 0.785, 0.4662, 0.9977], ["O", 0.1063, 0.1874, 0.4194], ["O", 0.6992, 0.1198, 0.7831], ["O", 0.3735, 0.3098, 0.7103], ["O", 0.0409, 0.729, 0.8749], ["O", 0.093, 0.6245, 0.7842], ["Al", 0.4313, 0.4089, 0.6629], ["O", 0.4016, 0.5102, 0.5269], ["O", 0.8001, 0.3682, 0.8981], ["O", 0.1642, 0.9973, 0.456], ["O", 0.4951, 0.5145, 0.6914], ["O", 0.8923, 0.9443, 0.498], ["O", 0.7809, 0.1666, 0.4594], ["Si", 0.1026, 0.8657, 0.7038], ["Si", 0.9937, 0.2655, 0.723], ["O", 0.8982, 0.372, 0.9728], ["O", 0.9901, 0.7003, 0.4755], ["Al", 0.2383, 0.404, 0.7157], ["O", 0.5287, 0.6547, 0.973], ["O", 0.127, 0.9028, 0.5227], ["O", 0.7834, 0.0747, 0.7157], ["O", 0.4405, 0.5365, 0.4602], ["O", 0.8682, 0.9745, 0.6525], ["Si", 0.5903, 0.6181, 0.6855], ["O", 0.3889, 0.2395, 0.9528], ["Si", 0.1774, 0.4283, 0.6236], ["O", 0.4935, 0.4524, 0.9088], ["O", 0.1016, 0.3361, 0.7063], ["O", 0.1114, 0.8978, 0.8168], ["O", 0.7503, 0.148, 0.5392], ["Si", 0.8117, 0.4278, 0.6018], ["O", 0.5831, 0.0916, 0.9818], ["O", 0.6312, 0.9404, 0.9204], ["O", 0.54, 0.953, 0.4547], ["O", 0.4632, 0.4219, 0.6092], ["O", 0.586, 0.9853, 0.5321], ["Al", 0.4955, 0.899, 0.5019], ["Al", 0.3784, 0.5157, 0.5781], ["O", 0.2221, 0.165, 0.8968], ["O", 0.7227, 0.5299, 0.9568], ["O", 0.1864, 0.5104, 0.8405], ["O", 0.629, 0.493, 0.8453], ["O", 0.9904, 0.9511, 0.713], ["Si", 0.6366, 0.0763, 0.5626], ["Al", 0.3736, 0.3946, 0.9316], ["Si", 0.6211, 0.4775, 0.7976], ["O", 0.6232, 0.2176, 0.9211], ["O", 0.2259, 0.6386, 0.9067], ["Al", 0.2771, 0.6169, 0.8593], ["Al", 0.0603, 0.0069, 0.8435], ["O", 0.3486, 0.9474, 0.5025], ["O", 0.2971, 0.6843, 0.6548], ["O", 0.6932, 0.2103, 0.8514], ["O", 0.9589, 0.1754, 0.6838], ["O", 0.5492, 0.1733, 0.5794], ["O", 0.9394, 0.9488, 0.5792], ["O", 0.045, 0.986, 0.8946], ["O", 0.5163, 0.2718, 0.6582], ["O", 0.241, 0.7812, 0.4631], ["O", 0.6978, 0.3488, 0.6053], ["Al", 0.358, 0.9398, 0.6759], ["Si", 0.3178, 0.1227, 0.9286], ["O", 0.2457, 0.0498, 0.9613], ["O", 0.4024, 0.6629, 0.5888], ["Al", 0.5698, 0.0757, 0.9255], ["O", 0.9305, 0.5618, 0.728], ["Si", 0.455, 0.1987, 0.6952], ["O", 0.0382, 0.7546, 0.945], ["O", 0.0368, 0.2956, 0.901], ["O", 0.7452, 0.5184, 0.7791], ["Si", 0.1412, 0.4888, 0.797], ["Al", 0.0024, 0.978, 0.5347], ["O", 0.0059, 0.5338, 0.9196], ["Si", 0.6613, 0.0706, 0.7409], ["O", 0.3791, 0.8595, 0.9846], ["O", 0.8023, 0.7299, 0.5282], ["O", 0.2314, 0.4364, 0.7664], ["O", 0.5992, 0.7131, 0.7208], ["O", 0.4198, 0.8632, 0.7147], ["O", 0.8974, 0.155, 0.6078], ["O", 0.2747, 0.4238, 0.6599], ["O", 0.8745, 0.3535, 0.7247], ["O", 0.1463, 0.2815, 0.8342], ["O", 0.3484, 0.4543, 0.9768], ["O", 0.9111, 0.5296, 0.519], ["Si", 0.0855, 0.6456, 0.9102], ["O", 0.5089, 0.7488, 0.5025], ["Si", 0.4143, 0.7321, 0.6295], ["Al", 0.5572, 0.2965, 0.6086], ["Al", 0.8733, 0.4417, 0.7708], ["O", 0.2872, 0.7122, 0.8165], ["O", 0.2406, 0.4529, 0.5833], ["Al", 0.0612, 0.6417, 0.733], ["O", 0.0218, 0.1504, 0.9586], ["O", 0.1556, 0.5362, 0.496], ["O", 0.0136, 0.194, 0.7621], ["O", 0.1011, 0.3101, 0.6238], ["O", 0.2575, 0.3835, 0.9003], ["Al", 0.8455, 0.4852, 0.6923], ["Si", 0.5315, 0.8258, 0.7399], ["O", 0.624, 0.9359, 0.7424], ["O", 0.7893, 0.8169, 0.4453], ["O", 0.5055, 0.5476, 0.7845], ["O", 0.5633, 0.1584, 0.7232], ["Si", 0.1706, 0.2935, 0.8794], ["O", 0.663, 0.5461, 0.5184], ["Si", 0.7503, 0.8824, 0.9341], ["O", 0.6314, 0.629, 0.4258], ["O", 0.9645, 0.1336, 0.525], ["Al", 0.0032, 0.2566, 0.8097], ["O", 0.4348, 0.6144, 0.8562], ["O", 0.9835, 0.1349, 0.8443], ["Si", 0.7394, 0.2398, 0.8946], ["O", 0.7193, 0.5574, 0.6796], ["O", 0.7269, 0.7599, 0.9585], ["Si", 0.8519, 0.0127, 0.6082], ["O", 0.906, 0.3552, 0.5754], ["O", 0.5406, 0.6918, 0.6481], ["Si", 0.8982, 0.0391, 0.6926], ["Al", 0.984, 0.1364, 0.9057], ["Al", 0.9643, 0.2696, 0.6375], ["O", 0.0128, 0.42, 0.7948], ["O", 0.4955, 0.7945, 0.7841], ["Si", 0.6474, 0.6479, 0.9467], ["Al", 0.9881, 0.8449, 0.9028], ["Al", 0.2989, 0.4813, 0.4878], ["O", 0.1228, 0.794, 0.745], ["O", 0.7934, 0.5564, 0.5834], ["Al", 0.8691, 0.7902, 0.488], ["O", 0.6168, 0.6464, 0.9015], ["O", 0.1476, 0.6112, 0.4107], ["O", 0.4015, 0.8722, 0.6322], ["O", 0.1451, 0.6077, 0.9872], ["O", 0.8407, 0.8575, 0.9005], ["Si", 0.1715, 0.6357, 0.666], ["O", 0.3862, 0.089, 0.6792], ["O", 0.6147, 0.3348, 0.7909], ["Al", 0.9325, 0.4023, 0.9185], ["O", 0.2822, 0.3512, 0.4583], ["O", 0.1041, 0.5498, 0.6358], ["O", 0.9791, 0.4758, 0.4512], ["Al", 0.883, 0.2155, 0.5596], ["O", 0.1789, 0.568, 0.7084], ["Al", 0.5223, 0.6009, 0.5061], ["Si", 0.2233, 0.9055, 0.4887], ["Al", 0.8302, 0.0872, 0.4984], ["O", 0.2045, 0.9319, 0.6832], ["Si", 0.0162, 0.5646, 0.4886], ["Si", 0.7123, 0.2419, 0.8064], ["Si", 0.7885, 0.5916, 0.5364], ["Al", 0.439, 0.671, 0.8043], ["O", 0.843, 0.3026, 0.8021], ["O", 0.8798, 0.408, 0.6463], ["O", 0.7144, 0.0126, 0.5971], ["O", 0.8337, 0.1427, 0.909], ["O", 0.4262, 0.0549, 0.9112], ["O", 0.8092, 0.9645, 0.969], ["Al", 0.1571, 0.7694, 0.7953], ["O", 0.0709, 0.7377, 0.6803], ["Si", 0.5445, 0.5444, 0.8781]]}, "definitions": "The barrier for holes is the channel's valence edge less the insulator's, and that for electrons is the insulator's conduction edge less the channel's. By our own rule, the glass's valence edge passes over one filled level for every 20 anions, which in oxides usually puts it 0.2 to 0.7 eV under the highest, and with nitrogen can put it further. Its conduction edge passes over up to as many empty levels that are spread over fewer than ten atoms.", "run_times": ["r²SCAN and HSE06 on the channel's crystal in our DFT code (8 atoms): 44 s on 16 vCPUs (Intel Xeon).", "melt, quench and vibrations of the glass with PET-MAD, 6 runs (121 atoms): 1,973 to 2,787 s each on 4 vCPUs (AMD EPYC).", "r²SCAN relaxation of the glass in our DFT code, 6 runs (121 atoms): 88 to 274 s each on 16 vCPUs (AMD EPYC).", "levels of the glass in our DFT code, once with HSE06 and twice with dielectric-dependent PBE0, 6 runs (121 atoms): 221 to 248 s each on 16 vCPUs (AMD EPYC).", "melt and quench of the insulator on the channel with PET-MAD, 10 runs (247 atoms): 1,041 to 1,520 s each on 16 vCPUs (AMD EPYC, Intel Xeon).", "r²SCAN relaxation of the stack in our DFT code, 10 runs (247 atoms): 175 to 383 s each on 16 vCPUs (AMD EPYC, Intel Xeon)."]}